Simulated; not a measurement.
{"film": "amorphous In–Ga–Zn oxide (In:Ga:Zn = 1:2:1)", "defect": "one added H", "method": "Plane-wave PAW DFT in VASP 6.6.1, with the potentials In_d, Ga_d_GW, Zn, O and H, at 450 eV, in a periodic amorphous cell of about 72 metal atoms, made self-consistent at the one k-point (¼, ¼, ¼). Each run begins with a rough one in PBEsol, which in a charged cell gives a BRMIX warning, as it starts from neutral atoms. Every run is a single point at a structure that r²SCAN relaxed in our DFT code, in a cell that a learned potential had quenched. A defect's structure is a minimum from a search about one site. It needn't be the lowest there, nor its charge the stable one. The cell has one defect for about 100 O, and a uniform background cancels any charge. Its O are matched to the perfect film's by the least movement, which also names any vacant site, and a distance from the defect is from the nearest of that site and its H. r²SCAN and LAK are meta-GGAs, and HSE06 is a screened hybrid. A shift is a core electron's binding energy, as XPS sees it, less its element's mean in the perfect cell. An initial-state shift has no hole, and is that of the depth of r²SCAN's 1s level, for the metals too. A shift with the hole comes from the cost in total energy of taking an electron from one atom's O 1s, In 3d, Ga 2p or Zn 2p shell and out of the cell, while the valence electrons relax, without spin, and the atoms and the other core electrons are held. That cost less the 1s level's depth is set against its mean over eight O, or two atoms of that metal, drawn at random from the perfect cell, and the difference is added to the initial-state shift. A defect's cell is aligned with the perfect one on the levels of the half of the atoms that lie furthest from the defect. The atoms described are any hydroxyl's O, the nearest metal to any H on metal and, where electrons are trapped, the nearby metal or pair of metals whose spheres gain most s electrons in r²SCAN. Beside an H, those must also match the metals that hold the electrons in our DFT code. If that leaves no O or no metal, the most changed one is added, which is that within 4 Å whose 1s level the defect moves most, up or down. In, Ga and Zn count as bonded to O within 2.65, 2.35 and 2.5 Å, and to H within 2.45, 2.2 and 2.25, and H to O within 1.3.", "film's_making": "The film is modelled by 8 cubic, periodic and stoichiometric cells of 171 atoms, with no surface and no hydrogen of their own. A learned potential cooled each from a melt, at 10 K/ps from 1,900 to 700 K, at no pressure. r²SCAN relaxed the cells to zero pressure, though a cube keeps a shear stress of about 1 GPa, and aged them: it put a vacancy (neutral, and +2) or a proton at each O, or a hydride beside each metal atom, relaxed, undid that and relaxed again, and kept any form that was over 0.04 eV lower with no O–O or metal–metal bond. A wider search can still find lower ones. A sputtered or ALD film isn't made so, and its structure may differ.", "known_errors": "An initial-state shift can have the wrong sign beside a defect: in our first 450 or so defects, r²SCAN's hole added 0.4 to 1.0 eV at a hydroxyl, and took 0.3 to 1.0 eV from a metal with trapped electrons, 0.2 ± 0.1 from a hydride's metal and 0.1 ± 0.2 from an O beside a vacancy. Beside a charged defect that was alone, with no free carriers, the shifts would be roughly 0.2 eV higher for each positive charge and lower for each negative one, which can be 100% of them, and that isn't added. The few drawn atoms leave the zero of the shifts with a hole unsure by about 0.04 eV, or 8% of a shift of 0.5 eV. In five defects' cells, a cutoff of 600 eV or four k-points moved r²SCAN's shifts by at most 0.01 eV, or 2% of their mean size. Between gases, such shifts were within about 5% of those of PySCF with all electrons, though each metal had only two or three gases. No larger cell was tried, and no second code has repeated a film.", "lab_check": "Against hydroxyls' measured O 1s shifts in eight crystalline hydroxides and oxyhydroxides, r²SCAN's were 14% (0.16 eV) off on average, mostly too small, which passes our bar of 25%. LAK's and HSE06's were 12% off. In amorphous InGaZnO₄, ZnGa₂O₄ and ZnAl₂O₄, seven separations of O 1s from a metal's line, less the same in that metal's own oxide, were 92% (0.23 eV) off in r²SCAN, which misses that bar, though the sources themselves scatter by 0.1 to 0.3 eV. The shifts of metal–metal bonds in GaSe and InSe had the right sign and were 33% too small, but are too few for a test. No shift at a vacancy or a hydride was checked.", "series": "XPS shifts: added H atoms in amorphous In–Ga–Zn oxide (In:Ga:Zn = 1:2:1)", "cell": {"name": "cell 2, site 124, from a search of the whole cell", "atoms_with_no_defect": "In18 Ga36 Zn18 O99", "side_Å": 12.88, "film's_density_g/cm³": 5.66}, "charge": "−1", "hydrogen_is": "a hydroxyl", "atoms_within_4_Å_of_the_defect_or_described_below,_by_their_numbers_in_this_cell,_xyz_in_Å": "H 171: 0.00 0.00 0.00; O 83: 0.20 0.13 -0.94; O 123: -0.79 -0.78 1.91; O 85: 1.24 1.09 2.02; In 16: 2.28 0.53 -1.32; O 109: -1.99 2.02 -0.56; In 12: -0.41 2.18 -1.93; Ga 50: -0.40 0.96 2.92; Ga 19: 0.39 -2.22 2.23; In 11: -0.19 -1.42 -2.84; Ga 32: -2.53 -1.32 1.61; O 115: 2.18 2.46 -0.28; O 79: 1.89 -1.74 -2.12; O 124: 2.06 -1.48 2.38; Ga 33: 1.53 2.85 1.40; O 126: -0.41 0.56 -3.46; O 84: 3.59 -0.25 0.08; O 105: 0.08 -3.49 0.89; O 114: -1.72 2.20 2.36; O 130: -2.73 -2.58 0.27; O 117: 1.58 2.17 -2.68; O 102: -3.60 0.10 1.25; O 137: -0.36 -3.32 -1.86; Ga 29: -3.61 1.24 -0.24; Ga 47: 2.42 0.18 3.21; Ga 35: 2.67 -0.18 5.64", "about_this_form": ["Unlike most, this form came from a search of the whole cell, and its H lies within 3.5 Å of the site.", "Its H is bonded as at charge +1, and metals nearby trap the two further electrons. Except in Ga-rich films with no In, such forms nearly always lie over their site's form at +1 in HSE06, even with the Fermi level at the conduction edge.", "The film doesn't go back once this defect is undone, so its changes include a lasting rearrangement."], "atoms": [{"line": "O 1s of atom 83", "is": "a hydroxyl's O", "neighbours_(and_how_many_O_each_metal_has)": "In at 2.15 Å (6 O), In at 2.36 Å (6 O), In at 2.47 Å (6 O); H at 0.972 Å", "from_the_defect_Å": 0.97, "in_the_perfect_film": "Ga at 1.89 Å (5 O), In at 2.10 Å (5 O), In at 2.18 Å (6 O)", "moved_from_there_Å": 1.98, "initial-state_shift_in_r²SCAN_eV": 0.48, "of_which_the_change_from_the_perfect_film_eV": 0.85, "shift_with_the_hole_eV": {"r²SCAN": 1.05, "LAK": 1.21, "HSE06": 1.07}}, {"line": "Ga 2p of atom 47", "is": "a metal with a share of the trapped electrons", "neighbours": "O at 1.89, 1.92 and 1.95 Å; nearest metal Ga at 2.46 Å", "from_the_defect_Å": 4.03, "in_the_perfect_film": "O at 1.83, 1.83, 1.84 and 1.89 Å; nearest metal Ga at 2.83 Å", "moved_from_there_Å": 0.32, "s_electrons_gained_in_r²SCAN": 0.1, "initial-state_shift_in_r²SCAN_eV": 0.19, "of_which_the_change_from_the_perfect_film_eV": 0.14, "shift_with_the_hole_eV": {"r²SCAN": -0.21, "LAK": -0.23, "HSE06": -0.24}}, {"line": "Ga 2p of atom 35", "is": "a metal with a share of the trapped electrons", "neighbours": "O at 1.85, 1.95 and 1.95 Å; nearest metal Ga at 2.46 Å", "from_the_defect_Å": 6.24, "in_the_perfect_film": "O at 1.81, 1.84, 1.90 and 1.92 Å; nearest metal Ga at 2.98 Å", "moved_from_there_Å": 0.6, "s_electrons_gained_in_r²SCAN": 0.1, "initial-state_shift_in_r²SCAN_eV": -0.06, "of_which_the_change_from_the_perfect_film_eV": -0.11, "shift_with_the_hole_eV": {"r²SCAN": -0.48, "LAK": -0.53, "HSE06": -0.52}}], "other_atoms_within_4_Å": {"columns": "the atom (and its neighbours), its distance from the defect in Å, its initial-state shift in r²SCAN, and the change in that from the perfect film, in eV", "rows": ["O 123 (Ga3) 2.21 0.42 -0.41", "O 85 (Ga3) 2.61 -0.08 0.14", "In 16 (6 O, was 5 O) 2.69 0.08 -0.27", "O 109 (In2Ga) 2.89 -0.32 0.01", "In 12 (6 O) 2.94 -0.45 0.29", "Ga 50 (5 O, was 4 O) 3.10 -0.07 -0.33", "Ga 19 (4 O) 3.17 0.09 -0.21", "In 11 (6 O, was 5 O) 3.18 -0.22 -0.05", "Ga 32 (4 O) 3.28 0.14 -0.14", "O 115 (InGa2, was InGa3) 3.30 -0.42 -0.19", "O 79 (In3Ga, was In2Ga) 3.33 0.17 -0.23", "O 124 (Ga2Zn) 3.48 -0.12 -0.48", "Ga 33 (4 O, was 5 O) 3.52 -0.47 -0.22", "O 126 (In2GaZn, was In2Ga) 3.53 -0.40 -0.38", "O 84 (InGaZn) 3.60 -0.07 -0.07", "O 105 (In2Ga2, was In2Ga) 3.60 0.21 0.03", "O 114 (In3Ga) 3.65 -0.15 -0.29", "O 130 (Ga3) 3.76 0.38 0.02", "O 117 (In2GaZn) 3.79 -0.29 -0.69", "O 102 (InGa2) 3.81 0.19 -0.09", "O 137 (In2Ga) 3.82 0.18 -0.29", "Ga 29 (4 O) 3.82 -0.13 0.00"]}, "initial-state_shifts_in_r²SCAN_of_the_cell's_98_O_other_than_a_hydroxyl's": {"mean_change_from_the_perfect_film_of_the_14_within_4_Å_eV": -0.21, "greatest_eV": {"here": 0.59, "at_the_same_sites_in_the_perfect_film": 0.82}, "number_over_+0.8_eV": {"here": 0, "at_the_same_sites_in_the_perfect_film": 1}}, "rough_addition_to_the_shifts_beside_the_defect_if_it_were_alone,_with_no_background_or_free_carriers,_as_a_point_charge_in_the_film's_calculated_static_permittivity_eV": -0.22, "mean_seconds_for_one_hole_on_16_vCPUs,_with_the_last_two_starting_from_r²SCAN's_orbitals": {"the start in PBEsol": 254, "r²SCAN": 455, "LAK": 418, "HSE06": 2424}, "run_times": ["r²SCAN ground state, with core levels and field gradients, in VASP, 2 runs (171 to 172 atoms): 522 to 745 s each on 16 vCPUs (AMD EPYC, Intel Xeon).", "single points with a core hole in r²SCAN, then LAK, then HSE06, in VASP, 3 runs (172 atoms): 3,281 to 3,755 s each on 16 vCPUs (Intel Xeon).", "LAK ground state, with core levels and field gradients, in VASP (172 atoms): 783 s on 16 vCPUs (Intel Xeon).", "HSE06 ground state, with core levels and field gradients, in VASP (172 atoms): 3,947 s on 16 vCPUs (AMD EPYC)."]}